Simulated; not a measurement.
{"formula": "Zr6ZnSn", "space_group": "Pm-3", "property": "surface energy and work function", "of": {"face": "(1 0 0)", "terminations": ["Zr2Zn, with Zr at 1.37 Å beneath it as cut", "Zr, with Zr2Sn at 1.42 Å beneath it as cut"]}, "method": {"name": "r²SCAN on a slab", "program": "dft", "known_error": "In our r²SCAN tests, work functions were 0.2 eV too low on average and up to 0.7 (37 faces of 16 crystals), and five elements' mean surface energies within 21% of measurement; compounds' are untested."}, "notes": ["The surface stress is rough: in our test on one face of a metal, it went from 0.8 to 1.9 N/m with the mesh and the thickness.", "The cut breaks 29.0 Zr–Zr (2.73 to 3.41 Å), 12.9 Zr–Zn (3.10 Å) and 6.4 Zr–Sn (3.12 Å) bonds per nm², for the two new faces together.", "The slab's two sides differ, so its energy and stress are their means, and any pair of numbers is in the order of the terminations.", "The slab is bare and stoichiometric. A learned potential (PET-OMat) chose its cut and starting positions, from which r²SCAN relaxed it, with its middle held. A reconstruction may have been missed, and no other thickness was tried.", "The values leave out spin–orbit coupling."], "values": {"mean_surface_energy_J_per_m2": 1.74, "work_function_eV": [3.87, 3.17], "mean_tensile_surface_stress_averaged_over_directions_N_per_m": 1.6, "outer_atoms_move_out_from_slab_middle_A": [{"Zr": -0.12, "Zn": -0.2}, {"Zr": -0.06}]}, "structure": {"cell": {"a": 5.569}, "sites": [["Zr", "6f", 0.2453, 0, 0.5], ["Zn", "1a", 0, 0, 0], ["Sn", "1b", 0.5, 0.5, 0.5]], "relaxed_in": "r²SCAN", "starting_structure": "a calculated one from the Alexandria database", "slab": {"atoms": 24, "thickness_A": 16.7, "surface_cell": {"a": 5.57, "b": 5.57, "gamma": 90.0}}}, "ground_state": {"method": "r²SCAN", "program": "dft", "energy_above_hull_meV_per_atom": 44, "magnetic_order": "none"}, "notes_on_the_results": {"notes": ["Another cut of this face gives 1.7 J/m², as the mean of its two sides."]}, "run_times": {"this_property": ["The learned potential PET-OMat, first guess at the structure, which DFT may not use (8 atoms): 11 s on 4 vCPUs (AMD EPYC).", "The learned potential PET-OMat, screening and relaxations of candidate slabs, 3 runs (at most 112 atoms): from 35 s (1 face) to 2.7 min (9 faces) on 16 vCPUs, summing to 3.9 min.", "r²SCAN relaxation in a fixed cell, 6 runs (cell with vacuum): from 25 s (24 atoms, 49 k-points, 5 steps) to 2.2 min (48 atoms, 21 k-points, 7 steps) on 16 vCPUs, summing to 6.8 min.", "r²SCAN single point, 9 runs: from 15 s (16 atoms, 588 k-points) to 3.5 min (48 atoms, 49 k-points, cell with vacuum) on 16 vCPUs, summing to 11 min.", "r²SCAN single point, 3 runs (8 atoms): from 46 s (1,200 k-points) to 2.6 min (1,218 k-points) on 4 vCPUs (Intel Xeon), summing to 4.7 min.", "Together these used 6.1 vCPU-hours.", "These runs were for 6 cuts of its faces together."]}}